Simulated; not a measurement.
{"material": "amorphous Si₇₉Sr₁₆Mg₅ oxynitride with 54% N", "nominal_atomic_percent": {"Mg": 2.08, "N": 31.59, "O": 26.91, "Si": 32.79, "Sr": 6.64}, "how_its_cells_were_made": "The learned potential PET-MAD-S 1.6 cooled 6 melts of about 101 atoms (starting temperature 3800 to 4300 K) at 84 to 94 K/ps, with its pressure corrected to DFT's, to 45% of their starting temperature, and then to 300 K in a few ps. VASP, in r²SCAN+rVV10 without spin, then relaxed each glass's atoms and volume at 0 K. Springs kept the hot anions from pairing. So fast a quench leaves more disorder than a real glass has, and the composition may really crystallise or unmix.", "cell": "Number 4 of 6. One cell's values scatter about the glass's.", "atoms_in_the_cell": {"Mg": 2, "N": 32, "O": 27, "Si": 33, "Sr": 7}, "structure": {"method": "A learned potential's quench, last relaxed in r²SCAN+rVV10 by our DFT code.", "cubic_cell_side_angstrom": 10.815, "positions_angstrom": {"Mg": [[8.1, 3.19, 8.48], [1.01, 8.16, 8.05]], "N": [[2.91, 8.35, 5.47], [8.73, 3.07, 10.53], [4.98, 4.62, 2.1], [0.47, 9.79, 4.72], [7.62, 0.6, 0.65], [7.75, 8.69, 6.77], [3.77, 5.99, 4.15], [5.9, 9.24, 0.49], [0.57, 7.57, 0.99], [10.75, 5.11, 2.14], [4.17, 10.35, 2.4], [0.74, 1.27, 7.54], [4.96, 9.7, 6.93], [5.21, 3.58, 6.72], [2.58, 0.89, 9.61], [6.77, 7.69, 4.32], [7.91, 5.3, 2.84], [8.82, 7.53, 9.11], [1.26, 10.38, 1.09], [7.22, 9.84, 8.94], [1.18, 7.19, 3.75], [1.8, 5.71, 5.91], [10.45, 0.74, 9.89], [0.68, 2.04, 0.87], [2.19, 3.59, 7.47], [2.18, 9.94, 7.17], [3.29, 0.21, 4.96], [6.5, 2.74, 1.85], [9.94, 0.31, 2.69], [9.86, 4.02, 4.53], [4.93, 7.36, 1.77], [9.27, 7.6, 4.29]], "O": [[9.86, 1.35, 5.27], [0.25, 3.37, 9.37], [2.57, 5.9, 1.75], [7.83, 2.95, 6.16], [6.3, 3.75, 4.34], [5.81, 1.21, 5.5], [1.13, 6.05, 8.56], [8.8, 1.45, 7.97], [0.07, 7.81, 6.32], [7.83, 7.76, 1.78], [3.77, 5.29, 7.97], [7.68, 5.2, 8.36], [4.31, 3.06, 9.24], [3.24, 7.76, 8.21], [3.15, 8.63, 0.4], [5.31, 0.69, 9.88], [6.06, 7.42, 8.22], [9.96, 9.82, 7.92], [8.44, 10.09, 4.61], [8.93, 2.88, 2.27], [3.88, 2.25, 0.74], [10.21, 3.48, 6.98], [1.01, 9.1, 9.72], [6.63, 6.54, 10.54], [4.17, 2.15, 3.23], [3.7, 1.28, 7.31], [1.8, 1.23, 3.16]], "Si": [[0.06, 8.06, 4.71], [2.04, 9.87, 5.41], [9.41, 2.86, 5.61], [9.93, 0.02, 4.31], [7.36, 6.64, 9.03], [6.24, 2.84, 5.7], [8.0, 8.56, 5.1], [4.06, 6.02, 2.53], [1.2, 0.68, 10.62], [3.93, 3.6, 7.75], [4.05, 1.68, 10.04], [2.48, 6.81, 4.84], [1.51, 8.82, 0.39], [3.36, 0.68, 3.3], [0.6, 0.82, 2.11], [9.47, 4.32, 2.9], [7.95, 2.27, 1.02], [10.28, 2.38, 10.49], [6.59, 10.6, 10.4], [0.98, 6.46, 2.18], [4.39, 9.05, 1.4], [10.09, 0.6, 8.24], [6.32, 9.02, 7.7], [2.14, 5.36, 7.47], [8.62, 8.97, 8.24], [4.51, 0.42, 6.15], [4.78, 2.91, 1.89], [6.57, 4.23, 2.79], [2.27, 0.63, 7.93], [6.41, 7.65, 0.93], [7.94, 6.98, 3.29], [3.46, 8.79, 7.05], [0.7, 2.94, 7.85]], "Sr": [[1.71, 3.87, 4.12], [9.72, 5.84, 6.5], [5.45, 6.03, 5.96], [3.81, 6.45, 10.11], [6.68, 0.08, 2.97], [10.26, 5.68, 10.4], [9.5, 9.52, 0.67]]}}, "density": {"method": "The volume that VASP's r²SCAN+rVV10 gave after the learned potential's quench.", "known_error": "It was 4% from the measured density (root mean square) in 45 oxide glasses and dense films.", "g_per_cm3": 3.24}, "thermal_conductivity": {"method": "Calculated by the harmonic theory of Allen and Feldman, in r²SCAN+rVV10 without spin, by our plane-wave PAW DFT code. That relaxed the cell's atoms again at its volume, to 0.003 eV/Å, and found its force constants by perturbation theory, at 500 eV and Γ. They were interpolated to 4×4×4 wavevectors, with the long-ranged forces of the Born charges. A mode's diffusivity sums its couplings to the others by the heat flux, and we gave that sum's delta function a Gaussian's standard deviation of 1.5 meV, which is four spacings of the lower half of the modes. The modes have Bose–Einstein statistics, and the structure is frozen at every temperature. Anharmonicity, the long free paths of sound waves, any electrons' heat and a film's interfaces are left out.", "known_error": "It usually reads low, and it failed its check on films. For about 55 bulk oxide glasses at room temperature, it gave a median 0.8 of the measured value, and 0.65 to 1.1 for eight in ten. About a quarter of those were measured as diffusivities, which we multiplied by our own heat capacities. For 19 oxide and nitride films the median was 0.8 too, but that range was 0.5 to 1.6, and it predicted the changes between one laboratory's films no better than assuming none. In–Zn and In–Ga–Zn oxides read 0.45 to 0.75, and no oxide of Hf or Zr could be checked. Other temperatures are nearly unchecked, and the cold values can be much lower still, as Si₃N₄'s was at 100 K.", "at_300_k_w_per_m_k": 1.04, "along_x_y_and_z_at_300_k_w_per_m_k": [0.993, 1.06, 1.07], "by_temperature_w_per_m_k": {"100 K": 0.438, "150 K": 0.663, "200 K": 0.828, "250 K": 0.95, "300 K": 1.04, "400 K": 1.16, "500 K": 1.24, "600 K": 1.29}}, "dielectric_response": {"method": "Perturbation theory in r²SCAN+rVV10 by our DFT code, on a shifted 2×2×2 mesh, with the ions' part from the harmonic modes at Γ. One soft mode can dominate that part in a cell.", "known_error": "These weren't themselves checked against measurements. In 356 oxide cells both constants were a median 2% above those of a method in VASP, whose static constant erred by about 25% against measured oxides. That one was 1.6 to 1.8 times too high for five of nine films with much La or Zr, and only 0.4 to 0.6 of the four highest measured constants, those of Nb₂O₅, SrTa₂O₆, LaLuO₃ and a bismuth borate.", "electronic_dielectric_constant": 3.34, "static_dielectric_constant": 9.84, "mean_born_charges_e": {"Mg": 2.22, "N": -2.28, "O": -1.98, "Si": 3.16, "Sr": 2.5}}, "run_times": ["r²SCAN+rVV10 relaxation, perturbation theory with a field and Allen–Feldman sums in our DFT code (101 atoms): 419 s on 16 vCPUs (AMD EPYC)."]}